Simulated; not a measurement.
{"formula": "Mg2SnSiAs4", "space_group": "I-4", "property": "surface energy and band edges", "of": {"face": "(1 0 1)", "terminations": ["half a plane of Mg, with As at 0.80 Å and Sn at 1.32 Å beneath it as cut", "half a plane of Mg, with As at 0.81 Å and Mg at 1.32 Å beneath it as cut"]}, "method": {"name": "r²SCAN+rVV10 on a slab, with HSE06 for the band edges that are marked so", "program": "dft", "known_error": "We haven't tested such a face's values against measurement."}, "notes": ["The surface stress is rough: in our test on one face of a metal, it went from 0.8 to 1.9 N/m with the mesh and the thickness.", "The cut leaves half of one plane on each side, and a face that ends in a whole plane can have very different values.", "The cut breaks 7.9 Mg–As (2.59 to 2.63 Å) and 2.6 Sn–As (2.61 Å) bonds per nm², for the two new faces together.", "The slab's two sides differ, so its energy and stress are their means, and any pair of numbers is in the order of the terminations.", "The slab is bare and stoichiometric. A learned potential (PET-OMat) chose its cut and starting positions, from which r²SCAN+rVV10 relaxed it, with its middle held. A reconstruction may have been missed.", "The values leave out spin–orbit coupling.", "The remaining notes are on the crystal's structure and ground state.", "The gap in r²SCAN+rVV10 is typically 20 to 30% too narrow, by our tests."], "caution": "Some of these results are doubtful; see the notes after them.", "structure": {"cell": {"a": 5.979, "c": 11.294}, "sites": [["Mg", "2a", 0, 0, 0], ["Mg", "2c", 0, 0.5, 0.25], ["Sn", "2b", 0, 0, 0.5], ["Si", "2d", 0, 0.5, 0.75], ["As", "8g", 0.2297, 0.268, 0.8665]], "relaxed_in": "r²SCAN+rVV10", "starting_structure": "a calculated one from the Open Quantum Materials Database", "slab": {"atoms": 64, "thickness_A": 21.1, "surface_cell": {"a": 5.98, "b": 12.78, "gamma": 90.0}}}, "values": {"mean_surface_energy_J_per_m2": 1.02, "ionisation_energy_eV": null, "electron_affinity_eV": null, "mean_tensile_surface_stress_averaged_over_directions_N_per_m": 0.9, "outer_atoms_move_out_from_slab_middle_A": [{"Mg": -0.86}, {"Mg": -0.99}]}, "ground_state": {"method": "r²SCAN+rVV10", "program": "dft", "energy_above_hull_meV_per_atom": 3, "magnetic_order": "none"}, "notes_on_the_results": {"notes": ["Once relaxed, the slab seems to have an electric field inside, which tilts its levels from one face to the other. So its levels are unreliable, and aren't given as values.", "Relaxing moves Mg atoms by up to 1.2 Å, so the values are of a face that has rearranged, and may no longer end as it was cut.", "The slab has no gap, because its faces have states of their own or charge passes between them. Moments or a larger reconstruction could open a gap and lower the energy.", "Another cut of this face gives 1.03 J/m², as the mean of its two sides."]}, "run_times": {"this_property": ["The learned potential PET-OMat, first guess at the structure, which DFT may not use (8 atoms): 11 s on 4 vCPUs (AMD EPYC).", "The learned potential PET-OMat, screening and relaxations of candidate slabs, 4 runs (at most 128 atoms): from 50 s (1 face) to 6.7 min (14 faces) on 16 vCPUs, summing to 10 min.", "r²SCAN+rVV10 single point, 31 runs: from 9 s (16 atoms, 40 k-points) to 5.0 min (64 atoms, 50 k-points, cell with vacuum) on 16 vCPUs (AMD EPYC), summing to 39 min.", "r²SCAN+rVV10 single point, 6 runs: from 9 s (8 atoms, 54 k-points) to 34 s (16 atoms, 40 k-points) on 4 vCPUs (AMD EPYC), summing to 2.0 min.", "r²SCAN+rVV10 relaxation in a fixed cell, 12 runs (cell with vacuum): from 26 s (24 atoms, 9 k-points, 7 steps) to 3.9 min (64 atoms, 21 k-points, 9 steps) on 16 vCPUs (AMD EPYC), summing to 22 min.", "r²SCAN+rVV10 single point with band energies, 3 runs (cell with vacuum): from 50 s (40 atoms, 9 k-points, bands at 20 k-points) to 3.4 min (64 atoms, 15 k-points, bands at 22 k-points) on 16 vCPUs (AMD EPYC), summing to 7.4 min.", "r²SCAN+rVV10 single point with band energies, 2 runs (8 atoms, bands at 1 k-point): 10 s (32 k-points) and 12 s (4×4×4 k-mesh) on 4 vCPUs (AMD EPYC).", "HSE06 single point with band energies (8 atoms, 4×4×4 k-mesh, bands at 3 k-points): 29 s on 16 vCPUs (AMD EPYC).", "HSE06 single point, 4 runs (cell with vacuum): from 5.9 min (24 atoms, 4 k-points) to 51 min (48 atoms, 6 k-points) on 16 vCPUs (AMD EPYC), summing to 99 min.", "HSE06 single point (48 atoms, 8 k-points, cell with vacuum): 56 min on 32 vCPUs (AMD EPYC).", "Together these used 77 vCPU-hours.", "These runs were for 6 cuts of its faces together."]}}